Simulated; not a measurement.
{"formula": "La2Cu3AgGe4", "space_group": "P-4m2", "property": "orbital make-up of the electronic states", "method": {"name": "r²SCAN, with Löwdin's projections of the states", "program": "our DFT code", "known_error": "In our tests on 61 crystals, our DFT code and VASP agreed within 0.05 eV on a centre and 1 point on a share nine times in ten, but another choice of orbitals often changes a share by 10 to 60% of itself, and typically moves a centre by 0.1 eV, or by 0.3 for an early metal's d and 0.7 for a metal's p."}, "notes": ["Our DFT code projects the states on free atoms' orbitals, made orthogonal by Löwdin's method, and our own script averages over energy, so counts and shares are approximate.", "A shell's centre is the mean energy of the middle 80% of its filled states, over all its element's atoms, and its marks are the means around their 10% and 90% points. Its count includes its share of the bonds, so a formally empty shell has one too.", "Energies are from the Fermi level, and states are counted down to −12 eV, or −17 for La 5d, Ge 4s and Ge 4p. A shell may have gaps between its marks, so its centre is a mean and needn't be a level. Weight in a distant band can pull a mark far out, and the centre too.", "Densities of states are of both spins, and are converged to about 5%, except beside narrow peaks and in dips. Those at the Fermi level are averaged over about 0.1 eV, so beside a steep edge they take in its tail.", "The rest of the states lies in shells that aren't named, such as most elements' outer s, or in no orbital, as between the atoms. Most metals' empty p shells aren't projected on, so their neighbours' counts and shares take in part of that weight.", "The d shell of La is wide enough to take in part of the neighbours' states, so its weight in the filled states and at the Fermi level can be too high.", "The f shell of La is empty in the free atom, so its count is mixed in from other states, and its weight in the filled states and at the Fermi level depends much on the projection."], "values": {"filled_shells": {"La 5d": {"electrons_per_atom": 2.3, "centre_eV": -2.64, "lower_mark_eV": -8.1, "upper_mark_eV": -0.4}, "La 4f": {"electrons_per_atom": 0.2, "centre_eV": -1.8, "lower_mark_eV": -5.5, "upper_mark_eV": -0.2}, "Cu 3d": {"electrons_per_atom": 9.7, "centre_eV": -3.39, "lower_mark_eV": -4.3, "upper_mark_eV": -2.3}, "Ag 4d": {"electrons_per_atom": 9.7, "centre_eV": -5.39, "lower_mark_eV": -6.0, "upper_mark_eV": -3.9}, "Ge 4s": {"electrons_per_atom": 1.5, "centre_eV": -8.57, "lower_mark_eV": -10.4, "upper_mark_eV": -3.0}, "Ge 4p": {"electrons_per_atom": 3.1, "centre_eV": -2.89, "lower_mark_eV": -6.0, "upper_mark_eV": -0.7}}, "states_at_the_fermi_level_per_eV_per_atom": 0.32, "mean_states_per_eV_per_atom_in_ranges_from_the_fermi_level": {"−1.5 to 0 eV": 0.51, "−0.3 to 0 eV": 0.37, "0 to 0.3 eV": 0.32, "0 to 1.5 eV": 0.26}, "shares_at_the_fermi_level_percent": {"Ge 4p": 45, "La 5d": 25, "Cu 3d": 12, "La 4f": 5, "Ge 4s": 4, "Ag 4d": 3, "the rest": 6}, "states_at_the_fermi_level_per_eV_per_atom_of_its_element": {"La 5d": 0.4, "La 4f": 0.087, "Cu 3d": 0.13, "Ag 4d": 0.096, "Ge 4s": 0.031, "Ge 4p": 0.36}}, "structure": {"cell": {"a": 4.319, "c": 10.096}, "sites": [["La", "2g", 0, 0.5, 0.2559], ["Cu", "1a", 0, 0, 0], ["Cu", "2g", 0, 0.5, 0.6205], ["Ag", "1b", 0.5, 0.5, 0], ["Ge", "1c", 0.5, 0.5, 0.5], ["Ge", "1d", 0, 0, 0.5], ["Ge", "2g", 0, 0.5, 0.8603]], "relaxed_in": "r²SCAN", "starting_structure": "a calculated one from the Alexandria database"}, "ground_state": {"method": "r²SCAN", "program": "our DFT code", "energy_above_hull_meV_per_atom": 48, "magnetic_order": "none"}, "notes_on_the_results": {"notes": ["Within 1.5 eV of the Fermi level the density of states, per eV and atom and averaged over about 0.1 eV, is highest (0.65) at −1.40 eV. Within 1.5 eV of the Fermi level it is lowest (0.19) at +1.00 eV."]}, "run_times": {"this_property": ["Our DFT code, r²SCAN single point with density of states (10 atoms, 256 k-points, 1,575-point k-mesh for the density of states): 30 s on 16 vCPUs (AMD EPYC)."]}}